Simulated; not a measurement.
{"series": "Core levels after a step on α-cristobalite SiO₂(101) with 4.9 single silanols per nm²: first M(MeCp)₂Me(OMe) binds at O–H and loses Me as CH₄; and in this step O₃ adds across a C–C bond of the grafted group's MeCp", "what_changes": "the central atom M", "about": "These values are gathered from the members' own records, and the series may have further members that aren't given here. A pair of members is compared in the methods that have both. The methods disagree on it if two put it in opposite orders, each by more than any stated margin, and it's otherwise too close to tell if one is within that margin. Signs are counted likewise. A percentage is null where the mean size is within the margin. Agreement between methods doesn't show that they're right.", "quantities": [{"quantity": "O 1s binding energy from the clean face's vacuum level, in eV", "methods_and_checks": ["Plane-wave PAW DFT in VASP 6.6.1, as the difference of total energies with and without a core hole, corrected on a surface for the hole's periodic images. Each functional takes the same structure, which r²SCAN+rVV10 in our DFT code relaxed, mostly from a learned potential's proposal. Each element's binding energies are tied to one measured line, so the functionals' agreement on their size shows little, and it's their changes between members that test them. The runs have a frozen core, and on our test molecules r²SCAN's 2p shifts of Al, Si, P and S were on average 6 to 7% larger than all-electron PySCF's, by up to 0.6 eV, and some metals' were off by as large a share or more. A small shift whose initial- and final-state parts nearly cancel can be off by a larger one. A member with unlike atoms of an element gives the sort that its note names. Unless the quantity names an element, that atom can be of another element from one member to the next, as the one that binds comes first. Outside metals each face has its own zero, its vacuum level, so a change of binding energy between faces includes that of their potentials, and spectra wouldn't show it as it stands. Members can differ in their site and coverage, and their own records have the known errors."], "members": [{"member": "Hf", "note": "1s of O in C13H17HfO4, bonded to C and O; its own record has a doubt; its sort is unchecked against measurements. Its energy was slow to settle, probably as electrons drifted into a level that the hole pulls down, so every functional's value may include some or all of that transfer.", "HSE06": 539.14, "PBEsol": 539.01}, {"member": "Zr", "note": "1s of O in C13H17O4Zr, bonded to C and Zr; its sort is unchecked against measurements", "r²SCAN": 537.76, "HSE06": 537.73, "PBEsol": 537.89}]}, {"quantity": "C 1s binding energy from the clean face's vacuum level, in eV", "methods_and_checks": ["Plane-wave PAW DFT in VASP 6.6.1, as the difference of total energies with and without a core hole, corrected on a surface for the hole's periodic images. Each functional takes the same structure, which r²SCAN+rVV10 in our DFT code relaxed, mostly from a learned potential's proposal. Each element's binding energies are tied to one measured line, so the functionals' agreement on their size shows little, and it's their changes between members that test them. The runs have a frozen core, and on our test molecules r²SCAN's 2p shifts of Al, Si, P and S were on average 6 to 7% larger than all-electron PySCF's, by up to 0.6 eV, and some metals' were off by as large a share or more. A small shift whose initial- and final-state parts nearly cancel can be off by a larger one. A member with unlike atoms of an element gives the sort that its note names. Unless the quantity names an element, that atom can be of another element from one member to the next, as the one that binds comes first. Outside metals each face has its own zero, its vacuum level, so a change of binding energy between faces includes that of their potentials, and spectra wouldn't show it as it stands. Members can differ in their site and coverage, and their own records have the known errors."], "members": [{"member": "Hf", "note": "1s of C in C13H17HfO4, bonded to H, O and 2 C; its sort is unchecked against measurements", "r²SCAN": 291.78, "HSE06": 291.92, "PBEsol": 291.8}, {"member": "Zr", "note": "1s of C in C13H17O4Zr, bonded to H, O and 2 C; its sort is unchecked against measurements", "r²SCAN": 292.17, "HSE06": 292.31, "PBEsol": 292.17}], "agreement": {"margin": 0.1, "all methods": {"on_each_member's_sign": {"agree": 2, "disagree": 0}, "on_each_pair's_order": {"agree": 1, "disagree": 0}}, "HSE06 against r²SCAN": {"on_each_member's_sign": {"agree": 2, "disagree": 0}, "on_each_pair's_order": {"agree": 1, "disagree": 0}, "mean_difference": 0.14, "mean_absolute_difference_as_percent_of_the_mean_size": 0.0, "mean_absolute_difference_in_changes_between_members_as_percent_of_their_mean_size": 0.0}, "PBEsol against r²SCAN": {"on_each_member's_sign": {"agree": 2, "disagree": 0}, "on_each_pair's_order": {"agree": 1, "disagree": 0}, "mean_difference": 0.01, "mean_absolute_difference_as_percent_of_the_mean_size": 0.0, "mean_absolute_difference_in_changes_between_members_as_percent_of_their_mean_size": 5.1}}}, {"quantity": "shift from the substrate's own line, of a surface atom that the species has changed, in eV", "methods_and_checks": ["Plane-wave PAW DFT in VASP 6.6.1, as the difference of total energies with and without a core hole, corrected on a surface for the hole's periodic images. Each functional takes the same structure, which r²SCAN+rVV10 in our DFT code relaxed, mostly from a learned potential's proposal. Each element's binding energies are tied to one measured line, so the functionals' agreement on their size shows little, and it's their changes between members that test them. The runs have a frozen core, and on our test molecules r²SCAN's 2p shifts of Al, Si, P and S were on average 6 to 7% larger than all-electron PySCF's, by up to 0.6 eV, and some metals' were off by as large a share or more. A small shift whose initial- and final-state parts nearly cancel can be off by a larger one. A member with unlike atoms of an element gives the sort that its note names. Unless the quantity names an element, that atom can be of another element from one member to the next, as the one that binds comes first. Outside metals each face has its own zero, its vacuum level, so a change of binding energy between faces includes that of their potentials, and spectra wouldn't show it as it stands. Members can differ in their site and coverage, and their own records have the known errors."], "members": [{"member": "Hf", "note": "1s of surface O bonded to Si, and to Hf of the species; its sort is unchecked against measurements", "r²SCAN": -1.31, "HSE06": -1.32, "PBEsol": -1.22}, {"member": "Zr", "note": "1s of surface O bonded to Si, and to Zr of the species; its sort is unchecked against measurements", "r²SCAN": -0.97, "HSE06": -0.97, "PBEsol": -0.89}], "agreement": {"margin": 0.1, "all methods": {"on_each_member's_sign": {"agree": 2, "disagree": 0}, "on_each_pair's_order": {"agree": 1, "disagree": 0}}, "HSE06 against r²SCAN": {"on_each_member's_sign": {"agree": 2, "disagree": 0}, "on_each_pair's_order": {"agree": 1, "disagree": 0}, "mean_difference": -0.005, "mean_absolute_difference_as_percent_of_the_mean_size": 0.4, "mean_absolute_difference_in_changes_between_members_as_percent_of_their_mean_size": 2.9}, "PBEsol against r²SCAN": {"on_each_member's_sign": {"agree": 2, "disagree": 0}, "on_each_pair's_order": {"agree": 1, "disagree": 0}, "mean_difference": 0.085, "mean_absolute_difference_as_percent_of_the_mean_size": 7.5, "mean_absolute_difference_in_changes_between_members_as_percent_of_their_mean_size": 2.9}}}]}